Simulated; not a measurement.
{"formula": "Sc3Ru", "space_group": "Cmcm", "property": "optical response and colour of a metal", "method": {"name": "r²SCAN", "program": "dft", "known_error": "In our tests on 21 metals, its reflectance near 633 nm missed the measured one by 4 percentage points in the median, but by 19 to 28 in copper, TiN and AuAl₂, and in an earlier test by 38 in VN."}, "notes": ["The spectrum is that of independent particles, without local fields or spin–orbit coupling. The free electrons' damping isn't calculated, but taken as 0.1 eV. The transitions between bands are smeared by 0.1 eV, and their lifetimes, which would smooth peaks and dips, are left out.", "A reflectance is a flat surface's at normal incidence, and the colour is that of its mirror reflection in daylight. They and ε are means over polarisations. The film is free-standing and has that mean ε, and the sunlight is AM1.5G. The sphere is far smaller than the wavelength, and a value for a range is a mean over photon energy. The dip is the lowest clear local minimum from 390 to 750 nm, and its place is only rough.", "The lowest plasmon is taken as the first energy at which ε₁ rises through zero with an ε₂ under 2, or under 5 if that zero is sharp. The strongest peak of energy loss can lie far higher. Over 8 eV ε₁ often grazes zero, so the plasmon can be many eV wide, and another zero could have counted. Its energy hasn't been tested against measurement."], "caution": "The crystal's structure or ground state is in some doubt; see the notes after the results.", "structure": {"cell": {"a": 3.658, "b": 10.912, "c": 8.433}, "sites": [["Sc", "4c", 0, 0.0693, 0.25], ["Sc", "8f", 0, 0.3593, 0.0652], ["Ru", "4c", 0, 0.7404, 0.25]], "relaxed_in": "r²SCAN", "starting_structure": "a calculated one from the Open Quantum Materials Database"}, "values": {"unscreened_plasma_energy_of_free_electrons_eV": 2.39, "least_unscreened_plasma_energy_over_polarisations_eV": 1.86, "polarisation_of_plasmon_and_onset": "along a", "lowest_plasmon_eV": 12.79, "interband_onset_eV": null, "reflectance_percent": {"450 nm": 52, "550 nm": 51, "633 nm": 54, "650 nm": 55}, "permittivity_at_633_nm": {"ε1": -1.2, "ε2": 20}, "dip_in_reflectance": {"wavelength_nm": 480, "reflectance_percent": 48}, "interband_ε2": {"0.5 eV": 61, "0.75 eV": 45, "1 eV": 40, "1.25 eV": 30, "1.5 eV": 25, "2 eV": 19, "3 eV": 17, "5 eV": 6.0}, "plasmonic_quality_−ε1/ε2_at_633_nm": 0.06, "colour_CIELAB": {"L*": 77, "a*": 2, "b*": 0, "C*": 2}, "sunlight_absorbed_by_an_opaque_piece_percent": 44, "daylight_through_a_10_nm_film_percent": 25, "width_of_hyperbolic_range_eV": 0.0, "absorption_of_a_small_sphere_in_water_um2_per_um3": {"400 to 700 nm": 14, "700 to 1350 nm": 5.0}, "mean_interband_ε2_from_800_to_2500_nm": 38}, "ground_state": {"method": "r²SCAN", "program": "dft", "energy_above_hull_meV_per_atom": 26, "magnetic_order": "none"}, "notes_on_the_results": {"notes": ["The free electrons' plasma energy is 2.39 eV (2.9 along a, 1.9 along b and 2.3 along c). The plasmon is given for light polarised along a, where the crystal conducts best. That polarisation's ε₁ first rises through zero at 0.84 eV, but with an ε₂ of 41 that is too damped to count as a plasmon. The lowest zero that is sharp, or has little loss, is the plasmon at 12.79 eV.", "For light polarised along a, the ε₂ of the transitions between bands is already over 1 at 0.3 eV, the lowest energy that is looked at, so no onset is given. A clear window, in which it stays under 1 just above the plasmon, is looked for only where the plasmon lies under 5 eV.", "At 633 nm, by axis, ε is −3.9 + 20i along a, 1.5 + 16i along b and −1.2 + 24i along c. Depending on the polarisation, it reflects 58% along a, 48% along b and 57% along c, a contrast of 9 points by the unrounded values.", "The absorption of a small sphere of it in water has no strong, clear peak between 0.5 and 5 eV, but rises to 88 μm² per μm³ by 5 eV. The sphere's plasmon needs ε₁ near −3.5 and a small ε₂.", "From 0.98 eV to 2.53 eV, ε₁ is negative for one polarisation and positive for another, and that is the widest of several such stretches. But to count as hyperbolic it has to be larger in size than ε₂ in both, and no such range is 0.05 eV wide. Within that stretch it comes nearest at 2.32 eV, where ε is −3.7 + 16i along a, 4.7 + 19i along b and 2.1 + 17i along c.", "The remaining notes are on the crystal's structure and ground state.", "Another structure of this formula, one built by analogy with a form of Lu₃Ru, in space group Pnma, lies 14 meV per atom below the crystal."]}, "run_times": {"this_property": ["r²SCAN single point with independent-particle optics (8 atoms, 400 k-points, 139 bands, k·p interpolation between the k-points): 2.1 min on 4 vCPUs (AMD EPYC)."]}}